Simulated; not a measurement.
{"formula": "Bi4MnS7", "space_group": "C2/m", "property": "magnetic ordering temperature, exchange couplings and magnons", "method": {"name": "r²SCAN fit to collinear orders' energies, with a classical Monte Carlo", "program": "The DFT code and UppASD 6.0.2", "known_error": "On insulators in our tests, it came within a quarter of the measured ordering temperature for 8 of 17, and was mostly too high."}, "notes": ["These values belong to the calculated collinear order, which may well not be the real one, and another order would have others.", "The couplings are from the energies of collinear orders, with the relaxed crystal held. 10 runs were made, in cells of up to 24 atoms. The k-meshes have 18 to 20 points.", "The model leaves out anisotropy, which can hold a collinear order against a small gain.", "The Curie–Weiss temperature is much rougher than an ordering temperature, and can have the wrong sign where couplings compete.", "A coupling's neighbours are the number of such pairs that an atom of its first site has, on average.", "With the same couplings, quantum spins S would have mean-field and Curie–Weiss temperatures (S + 1)/S times as large as these classical ones.", "For Cr, Mn, Fe and Ni, r²SCAN's couplings are about 1.2 to 2.2 times too strong (judging by Alaei et al., arXiv:2504.15764). Classical spins order too low, which partly hides that in the temperature.", "The values leave out spin–orbit coupling.", "The remaining notes are on the crystal's structure and ground state.", "A non-collinear magnetic order, of which none was calculated, may be lower.", "The ground state's two gaps alone don't show whether spin–orbit coupling has inverted the bands.", "Without spin–orbit coupling, the gap in r²SCAN of a compound of Pb, Bi or Po can be far wider than the real one, as it is in PbTe and Bi₂Te₃.", "With spin–orbit coupling a gap in r²SCAN is usually too narrow, unless the bands are inverted, so it needn't be nearer the real one than the gap without.", "r²SCAN can choose the wrong magnetic order, or give one to a crystal that really has none."], "caution": "Some of these results are doubtful; see the notes after them.", "values": {"neel_temperature_K": null, "mean_field_temperature_K": null, "curie_weiss_temperature_K": -72, "model_keeps_the_order": false, "magnon_bandwidth_meV": null, "mean_spins_with_what_they_induce_μB": {"Mn": 5.0}, "chief_couplings": [{"pair": "Mn–Mn", "distance_Å": 3.98, "neighbours": 2, "spins": "opposed", "J_meV": -3.02}, {"pair": "Mn–Mn", "distance_Å": 6.76, "neighbours": 4, "spins": "half opposed", "J_meV": -3.14}]}, "structure": {"cell": {"a": 12.922, "b": 3.978, "c": 11.991, "beta": 104.76}, "sites": [["Bi", "4i", 0.1204, 0, 0.4257], ["Bi", "4i", 0.3198, 0, 0.1595], ["Mn", "2a", 0, 0, 0], ["S", "2d", 0, 0.5, 0.5], ["S", "4i", 0.0317, 0, 0.8051], ["S", "4i", 0.2566, 0, 0.6403], ["S", "4i", 0.3516, 0, 0.9524]], "relaxed_in": "r²SCAN", "starting_structure": "a measured one from the Crystallography Open Database"}, "ground_state": {"method": "r²SCAN", "program": "dft", "energy_above_hull_meV_per_atom": 7, "magnetic_order": "antiferromagnetic"}, "notes_on_the_results": {"notes": ["They are fitted to E = −Σ J e·e over pairs of unit vectors, so a positive J favours parallel spins. There are 3 couplings, out to 12.0 Å, which take in those of longer bonds. Of the couplings, 1 is too small to tell from none, and taken as none. The fit has no separate term for one bond within that reach. The fit misses the energies by 0.75 meV per spin, where those energies span 14 meV per spin. So large a misfit could hide weak couplings that matter, so the results are rough.", "All of one atom's couplings add up to: Mn +6.04 meV. In such a sum each counts as positive where it favours this order. In the model, parallel spins lie 12 meV per spin above this order, with the structure held.", "Cooled in UppASD, the model ends in a spiral or canted state, 1.6 meV per spin below this order. That gain is 35.0% of the cooled state's energy. In that state the Mn–Mn pairs at 6.76 Å that are parallel in this order have a mean cosine of −0.50, and the Mn–Mn pairs at 6.76 Å that are opposed in this order have a mean cosine of −0.50.", "In a classical Monte Carlo (UppASD) the cooled state orders at 11 K, against 36 K in mean field. Since that state isn't the collinear order that was calculated, neither of its temperatures is given as a value. Its layers or chains are hardly coupled, or their couplings cancel, and a lone layer or chain of such spins never quite orders. So the Monte Carlo's figure is only an estimate: the temperature at which the order spreads across the finite sample that was simulated, or across one of its layers. Whether and where the real crystal orders would depend on its anisotropy and on quantum fluctuations, which are left out."]}, "run_times": {"this_property": ["r²SCAN single point, 10 runs (24 atoms, spin-polarised): from 9 s (20 k-points) to 28 s (18 k-points) on 16 vCPUs, summing to 2.7 min.", "UppASD, classical Heisenberg Monte Carlo temperature scan with the model's ground state (2 spins and 6 couplings per cell, supercells of some thousands of spins): 72 s on 16 vCPUs (AMD EPYC).", "Together these used 62 vCPU-minutes."]}}